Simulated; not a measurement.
{"subject": "A step of wet etching: the Si–N bond of Si(OH)₃–NHSiH₃, attacked in water by HF₂⁻, with 2 further water molecules", "context": "The cluster is a free molecule that stands for one site of silicon nitride, with no lattice to hold it. The etchant is met in buffered and dilute HF. Clusters and etchants are crossed systematically, so this needn't be a workable etch, and one step's rate isn't a film's etch rate.", "cluster_smiles": "O[Si:1](O)(O)[NH:2][SiH3]", "etchant_smiles": "[F-:3].F", "numbered_atoms": "1 is the centre, 2 leaves it, and 3 or an atom like it attacks. Protons on N, O, S and halogens are free to move, so the names are of the starting forms.", "total_charge": -1, "method": {"search": "A learned potential (OrbMol-v2), with a correction for the solvent that we fitted to DFT, searched at random for the complexes, intermediates and saddles, with protons passing directly or by way of the other molecules. It kept only paths on which the named etchant breaks the named bond, though a water may bind the centre too, and which leave the cluster's other bonds whole. So an attack by another of the molecules, on another bond or on a capping group may be faster. Most of that search ran on a quicker network that we taught to copy the potential, which then refined the lowest. All structures are closed shells, so no path by way of radicals, or of the solid's own electrons and holes, was searched.", "structures_and_vibrations": "B3LYP-D4 in PySCF, in a C-PCM continuum of water with SMD's radii (but at least 2 Å for metals), then converged the lowest candidates, followed each saddle downhill to both its ends by relaxations in short steps, and gave the vibrations, by differences of its forces. Its basis is def2-SVP on H to F, and def2-TZVP on heavier atoms without the main groups' f functions, with diffuse functions on N, chalcogens and halogens. Every structure, vibration and energy here is from DFT or beyond. ", "energies": "Final energies are single points by PySCF, in the def2-TZVPD basis with density fitting, in SMD's continuum of water at 25 °C, with SMD18's radii for Br and I and at least 2 Å for each metal. Elements past Kr have def2's scalar-relativistic core potentials, and there is no other relativity, no spin–orbit coupling and no counterpoise correction. The second continuum is C-PCM, with 1.2 times the van der Waals radii (1.32 Å for H, and at least 2.4 Å for metals) and no surface tensions. The values in a vacuum are on the same structures. There most ions with two or more negative charges don't bind their last electrons, which only the basis holds in. CCSD(T) is a composite estimate of its basis limit in a vacuum, with ωB97M-V's solvation energy added: Hartree–Fock in quadruple zeta, MP2's correlation extrapolated from triple and quadruple zeta (both by PySCF), and Psi4's DLPNO-CCSD(T) less its local MP2 in triple zeta, with its normal cut-offs, but for a tight one on pairs and looser ones on triples. The bases are jun-cc-pV(n+d)Z for H, B to F and Al to Cl, cc-pwCVnZ for the d block, and aug-cc-pwCVnZ less its highest diffuse shell for the heavier p block, with core potentials from Cu on. The d block's outer cores and the heavier p block's d shells are correlated, and other cores are frozen. On 14 small reactions of ours, the local approximation was 0.014 eV (0.6% of their mean size) from canonical CCSD(T) on average, and at most 0.04 eV (3%), and bound every complex a little too weakly.", "charges_and_bond_orders": "Charges, Wiberg's bond orders (both in intrinsic atomic orbitals) and frontier levels are ωB97M-V's in SMD. Atoms are numbered by their lines in that point's own structure, and angles are in degrees.", "free_energies": "A free energy adds to each method's energy the zero-point and thermal terms of a rigid rotor and harmonic oscillator, with Grimme's free-rotor entropy for soft modes, at 1 mol/L. Each state is the lowest arrangement that was found for it, with no symmetry number or entropy of conformers, so values are for one bond. Changes of conformer and of hydrogen bonds, the moves of protons away from an intermediate's centre or within the reactants' and products' complexes, and a metal's uptake of water are all taken to be fast.", "barriers_and_rates": "The barrier is the largest rise in free energy along the path, from the separate reactants, their complex, or any intermediate that is reached before that rise's top. B3LYP-D4, with estimated thermal terms, judges which minima off the path are so reached. But where such a minimum seemed deep enough to raise the barrier, and its way in lay within about 30 kJ/mol of that top, ωB97M-V at 25 °C settles it for all methods. Every method's barrier is along the path that is lowest by ωB97M-V, which needn't be its own lowest. Rates are Eyring's, with no tunnelling or recrossing. The continuum is that of pure water at 25 °C at every temperature, which is a rough stand-in for a hot or concentrated bath, and its own entropy is counted in the energy. Bringing molecules together costs a gas's entropy here, so a barrier from the separate reactants probably grows too fast with temperature, by roughly 15 kJ/mol in 100 K, and these rates give no reliable activation energy."}, "known_errors": "These calculations missed their check against measurements, in every method. On 31 measured rates of molecules in water, ωB97M-V's barriers are 13 kJ/mol (17%) off on average, which is over a hundredfold in rate. It orders 49 of 53 clearly different pairs of molecules' rates rightly, but its differences are about as far off as the measured ones are large. Against 19 etch rates of Si, Ge and their compounds, each taken as one site's barrier, it's 27 kJ/mol (30%) off, and orders only 16 of 21 clear pairs rightly, so it doesn't predict selectivities. Its 22 activation energies are 30 kJ/mol (51%) too low on average. No molecule tested an oxidation, fluoride's attack on Si, or any bond of Si or Ge but Si–O, and nothing tested HfO₂, ZrO₂, a low-k film or any III–V compound but AlN. For Si–N bonds, ωB97M-V's barriers are 38 kJ/mol (40%) too low on average against six etch rates of silicon nitride, and they wrongly make it faster than silica in dilute HF. In our own tests, three new searches in place of the one, with an earlier and less thorough way of following them up, moved 102 barriers by 4 kJ/mol (6%) on average, 13 of them by over 10, and by at most 26. Converging and vibrating the structures again in a triple-zeta basis on every atom moved 21 smaller cases' barriers by 1.2 kJ/mol (1.4%) on average, and by at most 4. The forces leave out the grid's response. Adding it, on a finer grid, moved 34 structures' free energies by 0.3 kJ/mol on average (0.4% of a typical barrier), and by at most 3.", "separate_reactants": {"about": "The zero of every level is the cluster alone at 1 mol/L, and the etchant together with its waters at 1 mol/L, each in the continuum. The etchant's waters are arranged as in a further search, for forms with fewer hydrogen bonds, whose softer vibrations lower the free energy. ", "cluster": {"centre": "Si2", "centre's_charge": 1.91, "centre's_neighbours": [{"atoms": "Si2–N5", "group": "NH(Si), which leaves", "length_ang": 1.702, "bond_order": 0.78, "charge": -1.22, "hydrogen_bonds_accepted": 0}, {"atoms": "Si2–O1", "group": "OH", "length_ang": 1.643, "bond_order": 0.74, "charge": -0.91, "hydrogen_bonds_accepted": 0, "angle_from_the_leaving_atom": 114}, {"atoms": "Si2–O3", "group": "OH", "length_ang": 1.643, "bond_order": 0.74, "charge": -0.91, "hydrogen_bonds_accepted": 0, "angle_from_the_leaving_atom": 103}, {"atoms": "Si2–O4", "group": "OH", "length_ang": 1.643, "bond_order": 0.74, "charge": -0.91, "hydrogen_bonds_accepted": 0, "angle_from_the_leaving_atom": 115}], "highest_filled_eV": -9.897, "lowest_empty_eV": 0.642}, "etchant_with_its_waters": {"molecules": "HF₂⁻ + 2 H₂O", "highest_filled_eV": -11.267, "imaginary_modes_counted_as_real_per_cm": ["16i", "4i"]}}, "mechanism": "associative: the centre takes a new group, and the bond breaks afterwards", "lowest_path_found": [{"point": "the reactants' complex", "molecules": "Si₂H₇NO₃ + HF₂⁻ + 2 H₂O", "free_energy_at_25_C_kJ_per_mol": {"ωB97M-V": 14.7, "PBE0-D3(BJ)": 10.6, "r²SCAN-D4": 5.5, "LC-ωPBE-D3(BJ)": 19.8, "CCSD(T)": 18.6, "ωB97M-V in C-PCM": 10.8}, "energy_without_thermal_terms_by_ωB97M-V_kJ_per_mol": -55.0, "centre": "Si2", "centre's_charge": 1.88, "centre's_neighbours": [{"atoms": "Si2–N5", "group": "NH(Si), which leaves", "length_ang": 1.708, "bond_order": 0.77, "charge": -1.21, "hydrogen_bonds_accepted": 0}, {"atoms": "Si2–O1", "group": "OH", "length_ang": 1.641, "bond_order": 0.76, "charge": -0.95, "hydrogen_bonds_accepted": 0, "angle_from_the_leaving_atom": 108}, {"atoms": "Si2–O3", "group": "OH", "length_ang": 1.64, "bond_order": 0.74, "charge": -0.95, "hydrogen_bonds_accepted": 0, "angle_from_the_leaving_atom": 106}, {"atoms": "Si2–O4", "group": "OH", "length_ang": 1.644, "bond_order": 0.75, "charge": -0.95, "hydrogen_bonds_accepted": 0, "angle_from_the_leaving_atom": 111}]}, {"point": "saddle 1", "what": "Between the two ends of its descents, Si2–F7 forms.", "unstable_mode_per_cm": "118i", "that_mode_mostly_changes": ["Si2–F7"], "free_energy_at_25_C_kJ_per_mol": {"ωB97M-V": 50.5, "PBE0-D3(BJ)": 57.3, "r²SCAN-D4": 49.6, "LC-ωPBE-D3(BJ)": 59.3, "CCSD(T)": 55.6, "ωB97M-V in C-PCM": 49.5}, "energy_without_thermal_terms_by_ωB97M-V_kJ_per_mol": -25.3, "centre": "Si2", "centre's_charge": 1.87, "centre's_neighbours": [{"atoms": "Si2–N5", "group": "NH(Si), which leaves", "length_ang": 1.711, "bond_order": 0.77, "charge": -1.2, "hydrogen_bonds_accepted": 0}, {"atoms": "Si2–O1", "group": "OH", "length_ang": 1.686, "bond_order": 0.65, "charge": -0.9, "hydrogen_bonds_accepted": 1, "angle_from_the_leaving_atom": 98}, {"atoms": "Si2–O3", "group": "OH", "length_ang": 1.658, "bond_order": 0.73, "charge": -0.91, "hydrogen_bonds_accepted": 0, "angle_from_the_leaving_atom": 120}, {"atoms": "Si2–O4", "group": "OH", "length_ang": 1.668, "bond_order": 0.69, "charge": -0.9, "hydrogen_bonds_accepted": 1, "angle_from_the_leaving_atom": 118}, {"atoms": "Si2–F7", "group": "F", "length_ang": 2.222, "bond_order": 0.19, "charge": -0.63, "hydrogen_bonds_accepted": 1, "angle_from_the_leaving_atom": 81}]}, {"point": "intermediate 1", "what": "an adduct", "molecules": "Si₂H₇NO₃F⁻ + HF + 2 H₂O", "free_energy_at_25_C_kJ_per_mol": {"ωB97M-V": 32.6, "PBE0-D3(BJ)": 35.8, "r²SCAN-D4": 26.2, "LC-ωPBE-D3(BJ)": 39.2, "CCSD(T)": 35.5, "ωB97M-V in C-PCM": 27.9}, "energy_without_thermal_terms_by_ωB97M-V_kJ_per_mol": -44.9, "centre": "Si2", "centre's_charge": 1.86, "centre's_neighbours": [{"atoms": "Si2–N5", "group": "NH(Si), which leaves", "length_ang": 1.737, "bond_order": 0.74, "charge": -1.19, "hydrogen_bonds_accepted": 0}, {"atoms": "Si2–O1", "group": "OH", "length_ang": 1.683, "bond_order": 0.69, "charge": -0.93, "hydrogen_bonds_accepted": 0, "angle_from_the_leaving_atom": 123}, {"atoms": "Si2–O3", "group": "OH", "length_ang": 1.771, "bond_order": 0.52, "charge": -0.85, "hydrogen_bonds_accepted": 1, "angle_from_the_leaving_atom": 94}, {"atoms": "Si2–O4", "group": "OH", "length_ang": 1.702, "bond_order": 0.65, "charge": -0.89, "hydrogen_bonds_accepted": 1, "angle_from_the_leaving_atom": 120}, {"atoms": "Si2–F7", "group": "F", "length_ang": 1.769, "bond_order": 0.44, "charge": -0.65, "hydrogen_bonds_accepted": 0, "angle_from_the_leaving_atom": 88}], "imaginary_modes_counted_as_real_per_cm": ["8i"]}, {"point": "saddle 2", "what": "Between the two ends of its descents, H18 moves from F8 to O10 and H22 moves from O10 to N5.", "unstable_mode_per_cm": "1060i", "that_mode_mostly_changes": ["N5–H22", "O10–H22"], "free_energy_at_25_C_kJ_per_mol": {"ωB97M-V": 63.9, "PBE0-D3(BJ)": 58.6, "r²SCAN-D4": 46.4, "LC-ωPBE-D3(BJ)": 63.3, "CCSD(T)": 72.1, "ωB97M-V in C-PCM": 67.8}, "energy_without_thermal_terms_by_ωB97M-V_kJ_per_mol": -9.4, "centre": "Si2", "centre's_charge": 1.88, "centre's_neighbours": [{"atoms": "Si2–N5", "group": "NH(Si), which leaves", "length_ang": 1.817, "bond_order": 0.58, "charge": -1.08, "hydrogen_bonds_accepted": 1}, {"atoms": "Si2–O1", "group": "OH", "length_ang": 1.735, "bond_order": 0.58, "charge": -0.92, "hydrogen_bonds_accepted": 1, "angle_from_the_leaving_atom": 94}, {"atoms": "Si2–O3", "group": "OH", "length_ang": 1.679, "bond_order": 0.71, "charge": -0.92, "hydrogen_bonds_accepted": 0, "angle_from_the_leaving_atom": 118}, {"atoms": "Si2–O4", "group": "OH", "length_ang": 1.675, "bond_order": 0.71, "charge": -0.92, "hydrogen_bonds_accepted": 0, "angle_from_the_leaving_atom": 117}, {"atoms": "Si2–F7", "group": "F", "length_ang": 1.769, "bond_order": 0.44, "charge": -0.66, "hydrogen_bonds_accepted": 0, "angle_from_the_leaving_atom": 86}], "other_changing_bonds": [{"atoms": "N5–H22", "length_ang": 1.315, "bond_order": 0.4}, {"atoms": "F8–H18", "length_ang": 1.259, "bond_order": 0.31}, {"atoms": "O10–H18", "length_ang": 1.11, "bond_order": 0.53}, {"atoms": "O10–H22", "length_ang": 1.205, "bond_order": 0.43}], "other_imaginary_modes_counted_as_real_per_cm": ["2i"]}, {"point": "intermediate 2", "what": "an adduct", "molecules": "Si₂H₈NO₃F + F⁻ + 2 H₂O", "free_energy_at_25_C_kJ_per_mol": {"ωB97M-V": 14.4, "PBE0-D3(BJ)": 19.0, "r²SCAN-D4": 7.7, "LC-ωPBE-D3(BJ)": 20.3, "CCSD(T)": 18.4, "ωB97M-V in C-PCM": 17.9}, "energy_without_thermal_terms_by_ωB97M-V_kJ_per_mol": -78.4, "centre": "Si2", "centre's_charge": 1.89, "centre's_neighbours": [{"atoms": "Si2–N5", "group": "NH₂(Si), which leaves", "length_ang": 1.987, "bond_order": 0.41, "charge": -0.96, "hydrogen_bonds_accepted": 0}, {"atoms": "Si2–O1", "group": "OH", "length_ang": 1.684, "bond_order": 0.66, "charge": -0.89, "hydrogen_bonds_accepted": 1, "angle_from_the_leaving_atom": 85}, {"atoms": "Si2–O3", "group": "OH", "length_ang": 1.674, "bond_order": 0.7, "charge": -0.92, "hydrogen_bonds_accepted": 0, "angle_from_the_leaving_atom": 86}, {"atoms": "Si2–O4", "group": "OH", "length_ang": 1.65, "bond_order": 0.75, "charge": -0.94, "hydrogen_bonds_accepted": 0, "angle_from_the_leaving_atom": 93}, {"atoms": "Si2–F7", "group": "F", "length_ang": 1.71, "bond_order": 0.51, "charge": -0.65, "hydrogen_bonds_accepted": 0, "angle_from_the_leaving_atom": 175}]}, {"point": "saddle 3", "what": "Between the two ends of its descents, Si2–N5 breaks.", "unstable_mode_per_cm": "112i", "that_mode_mostly_changes": ["Si2–N5"], "free_energy_at_25_C_kJ_per_mol": {"ωB97M-V": 18.7, "PBE0-D3(BJ)": 23.5, "r²SCAN-D4": 10.1, "LC-ωPBE-D3(BJ)": 29.0, "CCSD(T)": 25.3, "ωB97M-V in C-PCM": 16.6}, "energy_without_thermal_terms_by_ωB97M-V_kJ_per_mol": -67.0, "centre": "Si2", "centre's_charge": 1.93, "centre's_neighbours": [{"atoms": "Si2–N5", "group": "NH₂(Si), which leaves", "length_ang": 2.448, "bond_order": 0.2, "charge": -0.99, "hydrogen_bonds_accepted": 0}, {"atoms": "Si2–O1", "group": "OH", "length_ang": 1.659, "bond_order": 0.71, "charge": -0.91, "hydrogen_bonds_accepted": 0, "angle_from_the_leaving_atom": 77}, {"atoms": "Si2–O3", "group": "OH", "length_ang": 1.63, "bond_order": 0.77, "charge": -0.94, "hydrogen_bonds_accepted": 0, "angle_from_the_leaving_atom": 87}, {"atoms": "Si2–O4", "group": "OH", "length_ang": 1.632, "bond_order": 0.77, "charge": -0.94, "hydrogen_bonds_accepted": 0, "angle_from_the_leaving_atom": 85}, {"atoms": "Si2–F7", "group": "F", "length_ang": 1.661, "bond_order": 0.55, "charge": -0.63, "hydrogen_bonds_accepted": 0, "angle_from_the_leaving_atom": 174}]}, {"point": "the products' complex", "molecules": "SiH₃O₃F + SiH₅N + F⁻ + 2 H₂O", "free_energy_at_25_C_kJ_per_mol": {"ωB97M-V": -16.5, "PBE0-D3(BJ)": -21.3, "r²SCAN-D4": -32.4, "LC-ωPBE-D3(BJ)": -9.6, "CCSD(T)": -14.8, "ωB97M-V in C-PCM": -20.0}, "energy_without_thermal_terms_by_ωB97M-V_kJ_per_mol": -92.9, "centre": "Si2", "centre's_charge": 1.97, "centre's_neighbours": [{"atoms": "Si2–N5", "group": "NH₂(Si), which leaves", "length_ang": 3.695, "bond_order": 0, "charge": -1.01, "hydrogen_bonds_accepted": 1}, {"atoms": "Si2–O1", "group": "OH", "length_ang": 1.623, "bond_order": 0.79, "charge": -0.95, "hydrogen_bonds_accepted": 0}, {"atoms": "Si2–O3", "group": "OH", "length_ang": 1.627, "bond_order": 0.77, "charge": -0.95, "hydrogen_bonds_accepted": 0}, {"atoms": "Si2–O4", "group": "OH", "length_ang": 1.615, "bond_order": 0.8, "charge": -0.97, "hydrogen_bonds_accepted": 0}, {"atoms": "Si2–F7", "group": "F", "length_ang": 1.619, "bond_order": 0.6, "charge": -0.6, "hydrogen_bonds_accepted": 0}]}], "barrier": {"at_25_C_kJ_per_mol": {"ωB97M-V": 63.9, "PBE0-D3(BJ)": 58.6, "r²SCAN-D4": 49.6, "LC-ωPBE-D3(BJ)": 63.3, "CCSD(T)": 72.1, "ωB97M-V in C-PCM": 67.8}, "range_over_the_methods_kJ_per_mol": 22.5, "that_range_as_percent_of_ωB97M-V's_barrier": 35, "by_ωB97M-V_it_runs": "from the separate reactants to saddle 2", "its_parts_by_ωB97M-V_kJ_per_mol": {"energy_in_a_vacuum": -27.9, "the_continuum": 18.6, "zero_point_energy": 9.4, "thermal_enthalpy": -8.2, "minus_T_times_entropy": 72.0}, "the_same_rise_by_the_structures'_B3LYP-D4_kJ_per_mol": 70.9}, "rates": [{"celsius": 25, "barrier_by_ωB97M-V_kJ_per_mol": 63.9, "log10_of_the_rate_per_second_with_1_mol_per_L_of_etchant": {"ωB97M-V": 1.6, "PBE0-D3(BJ)": 2.5, "r²SCAN-D4": 4.1, "LC-ωPBE-D3(BJ)": 1.7, "CCSD(T)": 0.2, "ωB97M-V in C-PCM": 0.9}, "log10_of_the_dilute_rate_constant_from_the_separate_reactants_by_ωB97M-V_L_per_mol_s": 1.6}, {"celsius": 80, "barrier_by_ωB97M-V_kJ_per_mol": 76.7, "log10_of_the_rate_per_second_with_1_mol_per_L_of_etchant": {"ωB97M-V": 1.5, "PBE0-D3(BJ)": 2.3, "r²SCAN-D4": 3.8, "LC-ωPBE-D3(BJ)": 1.6, "CCSD(T)": 0.3, "ωB97M-V in C-PCM": 0.9}}], "another_path": {"mechanism": "associative: the centre takes a new group, and the bond breaks afterwards", "points": ["the reactants' complex", {"point": "saddle 4", "what": "Between the two ends of its descents, Si2–F7 forms and H18 moves from F8 to N5.", "unstable_mode_per_cm": "168i", "that_mode_mostly_changes": ["Si2–F7"], "free_energy_at_25_C_kJ_per_mol": {"ωB97M-V": 67.0, "PBE0-D3(BJ)": 70.1, "r²SCAN-D4": 58.1, "LC-ωPBE-D3(BJ)": 74.2, "CCSD(T)": 73.7, "ωB97M-V in C-PCM": 65.5}, "energy_without_thermal_terms_by_ωB97M-V_kJ_per_mol": -9.9, "centre": "Si2", "centre's_charge": 1.86, "centre's_neighbours": [{"atoms": "Si2–N5", "group": "NH(Si), which leaves", "length_ang": 1.798, "bond_order": 0.61, "charge": -1.12, "hydrogen_bonds_accepted": 1}, {"atoms": "Si2–O1", "group": "OH", "length_ang": 1.65, "bond_order": 0.74, "charge": -0.93, "hydrogen_bonds_accepted": 0, "angle_from_the_leaving_atom": 99}, {"atoms": "Si2–O3", "group": "OH", "length_ang": 1.647, "bond_order": 0.74, "charge": -0.92, "hydrogen_bonds_accepted": 0, "angle_from_the_leaving_atom": 95}, {"atoms": "Si2–O4", "group": "OH", "length_ang": 1.657, "bond_order": 0.73, "charge": -0.92, "hydrogen_bonds_accepted": 0, "angle_from_the_leaving_atom": 97}, {"atoms": "Si2–F7", "group": "F", "length_ang": 2.2, "bond_order": 0.23, "charge": -0.66, "hydrogen_bonds_accepted": 2, "angle_from_the_leaving_atom": 176}], "other_changing_bonds": [{"atoms": "N5–H18", "length_ang": 1.467, "bond_order": 0.28}, {"atoms": "F8–H18", "length_ang": 1.039, "bond_order": 0.53}]}, "intermediate 2", "saddle 3", "the products' complex"], "barrier_at_25_C_kJ_per_mol": {"ωB97M-V": 67.0, "PBE0-D3(BJ)": 70.1, "r²SCAN-D4": 58.1, "LC-ωPBE-D3(BJ)": 74.2, "CCSD(T)": 73.7, "ωB97M-V in C-PCM": 65.5}}, "net_reaction": {"about": "That bond's reaction with the neutral reagent, between separate molecules in the continuum with no explicit water, each at 1 mol/L but for water, which is pure. Against eight measured equilibria, ωB97M-V's net reactions are 28 kJ/mol (109%) too favourable for the four in which HF replaces a borate's OH, and 6 (47%) off on average for the rest. Against the NBS tables (Wagman et al., J. Phys. Chem. Ref. Data 11, Suppl. 2, 1982), ωB97M-V in SMD hydrates a lone HF 14 kJ/mol (43%) too weakly, and a water 4 kJ/mol (16%) too strongly, which by itself makes the side with HF too high.", "smiles": "F + O[Si](O)(O)N[SiH3] >> N[SiH3] + O[Si](O)(O)F", "free_energy_at_25_C_kJ_per_mol": {"ωB97M-V": -71.6, "PBE0-D3(BJ)": -68.0, "r²SCAN-D4": -76.7, "LC-ωPBE-D3(BJ)": -66.6, "CCSD(T)": -71.5, "ωB97M-V in C-PCM": -73.3}, "energy_without_thermal_terms_by_ωB97M-V_kJ_per_mol": -62.4}, "other_saddles_or_held_points": {"about": "These are the structures' own B3LYP-D4 energies, with no thermal terms, above the reactants' complex. None is on the paths above.", "list": [{"between": ["intermediate 2", "an adduct"], "is_a_saddle": true, "energy_kJ_per_mol": 58.1, "changing_bonds_ang": ["O–H 1.28", "F–H 1.08", "O–H 1.28", "O–H 1.14"]}, {"between": ["the reactants' complex", "an adduct"], "is_a_saddle": true, "energy_kJ_per_mol": 79.5, "changing_bonds_ang": ["Si–F 2.28"]}]}, "starts_in_the_search": 9017, "series": ["Si–NHSiH₃, with NH₂ or OH on the centre, in which what changes is the number of OH groups on the centre", "Si–NHSiH₃, with OH or F on the centre, in which what changes is the number of F groups on the centre", "Si(OH)–NHSiH₃, with OH or NHSiH₃ on the centre, in which what changes is the number of NHSiH₃ groups on the centre", "Si(OH)₃ bound to N, in which what changes is the group that leaves", "Si(OH)₃ bound to SiH₃ through a bridge, in which what changes is the bridge", "Si(OH)₃–NHSiH₃ with each etchant"], "structures_ang": {"the separate cluster": ["O 0.000 -0.064 -2.437", "Si -0.489 0.270 -0.905", "O 0.130 1.678 -0.326", "O -2.114 0.338 -1.137", "N 0.019 -0.865 0.258", "Si 0.918 -0.615 1.723", "H 0.947 -0.204 -2.588", "H -0.049 2.507 -0.793", "H -2.675 0.465 -0.358", "H -0.240 -1.836 0.075", "H 2.266 -0.049 1.460", "H 1.068 -1.937 2.377", "H 0.219 0.311 2.650"], "the reactants' complex": ["O -1.147 -0.518 -1.709", "Si -0.806 -0.467 -0.105", "O 0.560 -1.307 0.244", "O -0.665 1.093 0.393", "N -2.066 -1.259 0.734", "Si -1.938 -2.457 1.977", "F 3.070 2.099 -0.343", "F 0.942 2.650 -1.029", "O 0.105 1.380 -3.211", "O 2.719 -0.057 1.258", "H -0.718 0.155 -2.298", "H 1.339 -0.828 0.632", "H -0.081 1.703 -0.122", "H -3.019 -1.010 0.467", "H -1.413 -3.756 1.478", "H -3.298 -2.683 2.526", "H -1.039 -2.016 3.074", "H 2.094 2.365 -0.670", "H -0.518 1.947 -3.690", "H 0.448 1.940 -2.472", "H 2.885 0.747 0.714", "H 2.547 0.278 2.151"], "saddle 1": ["O -2.042 -0.564 -0.226", "Si -0.710 0.428 -0.519", "O -1.500 1.792 -1.033", "O 0.014 -0.438 -1.747", "N -0.012 0.368 1.042", "Si 1.456 1.035 1.661", "F 1.089 1.684 -0.876", "F 1.672 3.944 -1.200", "O -1.580 -3.035 0.888", "O 0.590 -3.098 -0.935", "H -2.678 -0.658 -0.949", "H -0.918 2.518 -1.297", "H 0.820 -0.005 -2.071", "H -0.549 -0.178 1.715", "H 1.511 0.584 3.082", "H 1.504 2.518 1.690", "H 2.691 0.531 1.011", "H 1.415 2.982 -1.057", "H -1.797 -2.135 0.544", "H -1.311 -2.893 1.808", "H -0.110 -3.191 -0.254", "H 0.446 -2.191 -1.279"], "intermediate 1": ["O 1.083 2.223 1.121", "Si 0.281 0.793 0.739", "O 0.959 0.904 -0.893", "O 1.124 -0.657 1.026", "N -1.359 0.746 0.170", "Si -2.787 0.594 1.120", "F -0.345 0.708 2.392", "F 3.298 1.147 -1.259", "O 1.168 -2.717 -0.730", "O 0.139 -1.074 -2.654", "H 0.952 2.487 2.042", "H 2.266 1.037 -1.084", "H 0.961 -1.011 1.912", "H -1.502 0.830 -0.834", "H -2.844 -0.656 1.924", "H -3.937 0.561 0.173", "H -3.025 1.728 2.053", "H 2.092 -2.945 -0.910", "H 0.471 -1.774 -2.038", "H 1.206 -1.976 -0.070", "H -0.823 -1.184 -2.665", "H 0.624 0.236 -1.535"], "saddle 2": ["O 0.046 -1.223 1.738", "Si 0.484 -1.306 0.062", "O 0.040 -2.922 -0.039", "O 2.019 -0.764 0.458", "N -0.736 -0.059 -0.447", "Si -1.591 -0.250 -1.991", "F 0.955 -1.350 -1.643", "F 0.761 3.086 1.507", "O 0.178 1.112 3.210", "O 0.456 2.152 -0.648", "H -0.792 -1.659 1.947", "H 0.141 -3.296 -0.926", "H 2.589 -0.643 -0.314", "H -1.392 0.134 0.316", "H -1.877 -1.670 -2.291", "H -2.875 0.481 -1.855", "H -0.803 0.359 -3.083", "H 0.618 2.593 0.358", "H 0.141 0.294 2.660", "H 0.397 1.838 2.577", "H 1.327 2.013 -1.052", "H -0.086 1.081 -0.544"], "intermediate 2": ["O -0.985 1.311 -0.920", "Si 0.588 0.786 -1.210", "O 1.902 1.747 -0.821", "O 0.848 -0.760 -1.726", "N 0.589 0.273 0.709", "Si -0.026 1.499 1.871", "F 0.545 1.368 -2.817", "F -0.892 -1.980 1.315", "O -2.744 -0.816 -0.132", "O 0.935 -2.990 -0.132", "H -1.392 1.764 -1.673", "H 2.238 2.262 -1.568", "H 0.912 -1.525 -1.104", "H 1.553 0.018 0.952", "H -1.479 1.296 2.021", "H 0.285 2.858 1.389", "H 0.653 1.262 3.166", "H -2.089 -1.305 0.433", "H -2.235 -0.040 -0.439", "H 0.031 -0.599 0.877", "H 0.590 -3.728 -0.656", "H 0.176 -2.701 0.463"], "saddle 3": ["O 0.810 1.705 -1.910", "Si 1.321 0.233 -1.340", "O 0.398 -1.080 -1.622", "O 2.347 0.230 -0.070", "N -0.368 0.886 0.308", "Si -1.880 1.414 -0.411", "F 2.446 -0.055 -2.528", "F -0.706 -1.266 2.260", "O -1.367 -2.250 0.019", "O 1.738 -0.583 2.415", "H 1.232 1.974 -2.740", "H -0.289 -1.420 -0.990", "H 2.058 -0.041 0.842", "H 0.119 1.652 0.779", "H -2.165 0.641 -1.641", "H -3.016 1.206 0.527", "H -1.787 2.857 -0.730", "H -1.158 -1.903 0.943", "H -0.490 0.139 1.008", "H -2.306 -2.064 -0.126", "H 0.784 -0.910 2.403", "H 2.278 -1.365 2.602"], "the products' complex": ["O -0.197 1.602 0.107", "Si 0.834 1.350 -1.121", "O 0.133 1.700 -2.546", "O 1.559 -0.093 -1.057", "N -0.026 -0.207 2.118", "Si 1.355 0.065 3.144", "F 2.024 2.445 -1.036", "F 0.335 -2.011 -0.070", "O -2.027 -1.456 -0.927", "O -1.802 -0.024 -3.216", "H -0.151 0.982 0.906", "H -1.898 -0.584 -2.399", "H 1.069 -0.900 -0.657", "H -0.928 -0.267 2.596", "H 1.099 1.283 3.950", "H 2.530 0.276 2.264", "H 1.662 -1.055 4.075", "H -2.405 -0.864 -0.259", "H -1.115 -1.690 -0.578", "H 0.056 -1.001 1.462", "H -0.592 1.084 -2.846", "H -1.515 -0.636 -3.911"], "saddle 4": ["O 1.195 0.658 0.848", "Si -0.332 0.243 0.379", "O -0.518 -0.561 -1.047", "O -1.478 0.106 1.568", "N -0.867 1.836 -0.260", "Si -0.289 2.412 -1.818", "F 0.184 -1.737 1.185", "F -3.364 1.840 -0.465", "O 2.498 -1.434 2.307", "O 0.181 -3.304 -0.874", "H 1.735 -0.004 1.325", "H -0.274 -1.508 -1.100", "H -1.362 -0.712 2.076", "H -0.735 2.560 0.454", "H -1.102 1.815 -2.901", "H 1.139 2.089 -2.057", "H -0.455 3.887 -1.841", "H -2.330 1.818 -0.370", "H 3.181 -1.895 1.798", "H 1.636 -1.757 1.939", "H 1.089 -3.474 -1.166", "H 0.270 -2.878 0.018"]}, "run_times": ["search by a learned potential (OrbMol-v2) plus a model of solvation, 3 runs (9 to 22 atoms): 157 to 1,187 s each on 16 vCPUs (AMD EPYC).", "convergence of saddles, with the descents to their ends, by B3LYP-D4 in C-PCM water, in PySCF, 6 runs (22 atoms): 251 to 530 s each on 8 vCPUs (AMD EPYC).", "relaxation of the lowest candidates by B3LYP-D4 in C-PCM water, in PySCF, 4 runs (22 atoms): 253 to 324 s each on 8 vCPUs (AMD EPYC).", "vibrations by B3LYP-D4 in C-PCM water, in PySCF, 8 runs (22 atoms): 337 to 711 s each on 16 vCPUs (AMD EPYC, Intel Xeon).", "def2-TZVPD single points in PySCF, in four functionals in SMD water, and in ωB97M-V also in C-PCM and a vacuum, 14 runs (2 to 22 atoms): 11 to 684 s each on 4 vCPUs (AMD EPYC, Intel Xeon).", "relaxation of the lowest candidates by B3LYP-D4 in C-PCM water, in PySCF, 5 runs (2 to 13 atoms): 12 to 172 s each on 4 vCPUs (AMD EPYC).", "vibrations by B3LYP-D4 in C-PCM water, in PySCF, 5 runs (2 to 13 atoms): 7 to 272 s each on 4 vCPUs (AMD EPYC).", "search by a learned potential (OrbMol-v2) plus a model of solvation, 3 runs (2 to 8 atoms): 11 to 142 s each on 4 vCPUs (AMD EPYC)."]}